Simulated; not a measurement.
{"formula": "Ir2AlB2", "space_group": "I4/mmm", "property": "plasma frequency and Fermi velocity", "method": {"name": "r²SCAN", "program": "The DFT code and BoltzTraP2 26.3.1", "known_error": "In our tests on 28 metals, its plasma frequencies missed the measured ones by 13% in the median and were mostly too high, most of all in the magnets Fe and FeSn, at 1.7 and 2.6 times the measured."}, "notes": ["BoltzTraP2 interpolated the bands from 13427 irreducible k-points. The sums over the Fermi surface are at 300 K, without spin–orbit coupling. The plasma frequency is Drude's, unscreened. All electrons are taken to have one mean free path λ, which isn't calculated. Correlations that make electrons heavier are left out."], "values": {"plasma_frequency_eV": 5.74, "rms_fermi_velocity_1e5_m_per_s": 6.1, "resistivity_times_mean_free_path_1e-16_ohm_m2": 9.89, "lowest_plasma_frequency_eV": 3.06, "highest_plasma_frequency_eV": 6.68, "resistivity_times_mean_free_path_along_best_axis_1e-16_ohm_m2": 7.49, "resistivity_times_mean_free_path_along_worst_axis_1e-16_ohm_m2": 27.7}, "structure": {"cell": {"a": 3.05, "c": 12.134}, "sites": [["Ir", "4e", 0, 0, 0.3767], ["Al", "2a", 0, 0, 0], ["B", "4d", 0, 0.5, 0.25]], "relaxed_in": "r²SCAN", "starting_structure": "a calculated one from the Alexandria database"}, "ground_state": {"method": "r²SCAN", "program": "dft", "energy_above_hull_meV_per_atom": 57, "magnetic_order": "none"}, "notes_on_the_results": {"notes": ["The plasma frequency is 6.68 eV in the ab plane and 3.06 along c, with a root mean square of 5.74. On their own k-mesh, these sums have 0.38 states per eV and atom at the Fermi level.", "The resistivity times λ is 7.49 × 10⁻¹⁶ Ω m² in the ab plane and 27.7 along c, with a harmonic mean of 9.89."]}, "run_times": {"this_property": ["r²SCAN single point with band energies, 7 runs (5 atoms, 800 k-points): from 8 s (bands at 157 k-points) to 15 s (bands at 320 k-points) on 4 vCPUs (AMD EPYC), summing to 82 s.", "r²SCAN single point with band energies, 8 runs (5 atoms, 800 k-points): from 7 s (bands at 840 k-points) to 13 s (bands at 3,356 k-points) on 16 vCPUs (AMD EPYC), summing to 81 s.", "BoltzTraP2, band interpolation and Boltzmann transport, 4 runs (5 atoms, 3 bands): from 6 s (157 irreducible k-points) to 41 s (2,208 irreducible k-points) on 4 vCPUs (AMD EPYC), summing to 63 s.", "BoltzTraP2, band interpolation and Boltzmann transport, 2 runs (5 atoms, 3 bands): 5.1 min (5,957 irreducible k-points) and 16 min (13,427 irreducible k-points) on 32 vCPUs.", "Together these used 12 vCPU-hours."]}}